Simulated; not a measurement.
{"formula": "Mg4BiSbN", "space_group": "Cmcm", "property": "relaxed structure and formation energy", "method": {"name": "r²SCAN", "program": "our DFT code", "known_error": "On compounds other than oxides and halides in our tests, it missed measured formation enthalpies by 0.06 eV per atom and volumes by 1.6% on average. Its competing phases and elements may have used any of our builds. Put on one zero, their energies agreed within 0.13 meV per atom in nine of ten, but about one magnetic run in fifty ended in another state."}, "notes": ["A learned potential took the relaxation's first steps, and DFT finished it. No distortion of lower symmetry was looked for, except any that an order of spins or orbitals brings, so the crystal may be unstable against one.", "The hull is built from a list of measured and predicted phases of these elements, in the same method. Most of those were relaxed by a learned potential and then loosely by DFT, which in a few left the potential's cell as it was.", "Without spin–orbit coupling, which lowers free atoms of Tl, Pb, Bi and Po, the cohesive energy is too high.", "The states at the Fermi level are averaged over about 0.1 eV.", "A label such as Mg1 counts that element's sites, in the structure's order.", "Our list of phases has no other structure of this formula, so none was compared."], "structure": {"cell": {"a": 6.132, "b": 14.767, "c": 6.131}, "sites": [["Mg", "4c", 0, 0.1028, 0.25], ["Mg", "4c", 0, 0.3931, 0.25], ["Mg", "8d", 0.25, 0.25, 0], ["Bi", "4c", 0, 0.5935, 0.25], ["Sb", "4c", 0, 0.9012, 0.25], ["N", "4c", 0, 0.2489, 0.25]], "relaxed_in": "r²SCAN", "before_relaxation": {"source": "a calculated one from the Alexandria database", "space_group": "Cmcm", "cell": {"a": 6.181, "b": 14.968, "c": 6.165}, "sites": [["Mg", "4c", 0, 0.1031, 0.25], ["Mg", "4c", 0, 0.3918, 0.25], ["Mg", "8d", 0.25, 0.25, 0], ["Bi", "4c", 0, 0.5912, 0.25], ["Sb", "4c", 0, 0.9025, 0.25], ["N", "4c", 0, 0.2485, 0.25]]}}, "values": {"formation_energy_eV_per_atom": -0.528, "energy_above_hull_meV_per_atom": 90, "cohesive_energy_eV_per_atom": 2.88, "band_gap_eV": 0.0, "states_at_fermi_level_per_eV_per_atom": 0.39, "unenhanced_sommerfeld_coefficient_mJ_per_K2_per_mol_of_atoms": 0.92, "density_g_per_cm3": 5.29, "volume_Å3_per_atom": 19.83, "magnetic_order": "none", "formation_energy_with_spin_orbit_eV_per_atom": -0.538, "band_gap_with_spin_orbit_eV": 0.0, "states_at_fermi_level_with_spin_orbit_per_eV_per_atom": 0.24, "dimensions_of_bonding": 3, "is_polar": false, "nearest_neighbours_Å": {"Mg–N": 2.13, "Mg–Bi": 2.96, "Mg–Sb": 2.98}, "neighbours": {"Mg1": "1 N at 2.16 Å, 3 Sb (1 at 2.98 and 2 at 3.07 Å), 2 Bi at 3.07 Å and 4 Mg at 3.07 Å", "Mg2": "1 N at 2.13 Å, 3 Bi (1 at 2.96 and 2 at 3.07 Å), 4 Mg at 3.03 Å and 2 Sb at 3.07 Å", "Mg3": "2 N at 2.17 Å (180° apart), 8 Mg (2 at 3.03 and 6 at 3.07 Å), 2 Sb at 3.11 Å and 2 Bi at 3.17 Å", "Bi": "9 Mg (1 at 2.96, 4 at 3.07 and 4 at 3.17 Å)", "Sb": "9 Mg (1 at 2.98, 4 at 3.07 and 4 at 3.11 Å)", "N": "6 Mg (1 at 2.13, 1 at 2.16 and 4 at 2.17 Å) [NMg₆ octahedron]"}, "lowest_mixture_of_other_formulas": [{"formula": "Mg3SbN", "space_group": "Pm-3m", "share_of_atoms": 0.714, "formation_energy_eV_per_atom": -0.757, "structure_is_from": "the Materials Project"}, {"formula": "Mg3Bi2", "space_group": "Ia-3", "share_of_atoms": 0.238, "formation_energy_eV_per_atom": -0.324, "structure_is_from": "the Materials Project"}, {"formula": "Bi", "share_of_atoms": 0.048}], "energy_above_that_mixture_meV_per_atom": 90}, "notes_on_the_results": {"notes": ["The values with spin–orbit coupling rest on a further run, with no atom moved. All the others leave it out. In our tests on six compounds, our DFT code and VASP differed by 0.01 eV per atom on average in the coupling's effect on the formation energy. The coupling's change in the states at the Fermi level is only rough, above all near a band's edge, since its tetrahedra aren't corrected for the bands' curvature.", "The formation energy is relative to hcp Mg, rhombohedral Bi, rhombohedral Sb and N₂ molecules.", "No lower state came from starting with parallel or opposed spins."]}, "run_times": {"relaxation_and_ground_state": ["The learned potential PET-MAD, first guess at the structure, which DFT may not use (14 atoms): 11 s on 4 vCPUs (Intel Xeon).", "Our DFT code, r²SCAN single point, 7 runs (14 atoms): from 8 s (120 k-points, light settings) to 22 s (120 k-points, spin-polarised, light settings) on 4 vCPUs (AMD EPYC), summing to 1.7 min.", "Our DFT code, r²SCAN single point, 5 runs: from 11 s (14 atoms, 320 k-points) to 23 s (28 atoms, 64 k-points, spin-polarised, light settings) on 16 vCPUs (AMD EPYC), summing to 82 s.", "Our DFT code, r²SCAN relaxation (14 atoms, 144 k-points, 5 steps): 10 s on 16 vCPUs (AMD EPYC).", "Our DFT code, r²SCAN single point with band energies (14 atoms, 160 k-points, bands at 166 k-points): 16 s on 16 vCPUs (AMD EPYC).", "Our DFT code, r²SCAN single point with density of states (14 atoms, 90 k-points, 720-point k-mesh for the density of states): 9 s on 16 vCPUs (AMD EPYC).", "Our DFT code, r²SCAN+SOC single point with density of states (14 atoms, 90 k-points, 720-point k-mesh for the density of states): 41 s on 16 vCPUs (AMD EPYC).", "Together these used 50 vCPU-minutes."]}}